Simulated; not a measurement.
{"formula": "CuCl", "space_group": "F-43m", "property": "an insulator's quasiparticle gap, as photoemission measures it", "method": {"name": "G₀W₀, starting from the crystal as relaxed in r²SCAN", "program": "dft", "settings": {"start": "HSE06"}, "as_run": ["G₀W₀ from HSE06, by the DFT code, on the structure that r²SCAN relaxed in the DFT code, with the screening's full dependence on frequency and without spin–orbit coupling or phonons."], "by_quantity": ["band gap, least direct gap: G₀W₀ from HSE06"], "in_general": "One step of many-body perturbation theory corrects a starting functional's band edges for screened exchange and correlation. Excitons, phonons and spin–orbit coupling, which usually lower absorption edges, are left out. Started from r²SCAN it averaged 0.1 eV above 24 simple solids' measured gaps, and started from HSE06 0.3, scattering by 0.2. Those tests extrapolated the basis, where this calculation takes the DFT code's correction for it, and their errors needn't hold where compact d or f levels form a band edge. The DFT code calculates the quasiparticle levels. Our own scripts extrapolate them in k-points, apply the DFT code's correction for the incomplete basis, interpolate the corrections onto the crystal's denser bands, and for heavy atoms may estimate spin–orbit coupling from its effect in r²SCAN."}, "notes": ["G₀W₀ from HSE06, by the DFT code, on the structure that r²SCAN relaxed in the DFT code, with the screening's full dependence on frequency and without spin–orbit coupling or phonons."], "caution": "Some of these results are doubtful; see the notes after them.", "values": {"band_gap_by_G₀W₀_from_HSE06_in_eV": 3.44, "least_direct_gap_by_G₀W₀_from_HSE06_in_eV": 3.44, "excess_of_the_least_direct_gap_over_the_band_gap_by_G₀W₀_from_HSE06_in_eV": 0}, "structure": {"cell": {"a": 5.357}, "sites": [["Cu", "4a", 0, 0, 0], ["Cl", "4c", 0.25, 0.25, 0.25]], "relaxed_in": "r²SCAN", "starting_structure": "a measured one from the Crystallography Open Database"}, "notes_on_the_results": {"notes": ["Band gap by G₀W₀: 3.44 eV, direct, at Γ.", "In HSE06, G₀W₀'s two edge states lie 2.41 eV apart. With bare exact exchange in place of HSE06's exchange and correlation they would lie 12.0 eV apart, so screening takes back 8.6 eV. The quasiparticles' weights Z are 0.77 at the top and 0.84 at the bottom.", "Convergence: 343 k-points, with the screening and the empty bands cut off at 100 eV, give an unconverged 2.60 eV between the final edge states. Extrapolating the mesh, from 125 and 343 points, changes that by 0.00 eV. The DFT code's own correction for the incomplete basis, taken from two further runs on that finer mesh, one without it and one with it and with the program's own choice of bands and screening cutoff, changes those states' separation by +0.84 eV. The numerical error is about ±0.34 eV, mostly from the basis. That error's share from the basis isn't measured for this crystal, but is taken as 40% of the correction, and at least 0.25 eV.", "The compact d levels of Cu converge very slowly with the basis in GW, so where they form a band edge, the gap rests on the DFT code's correction for that basis, and may be off by a few tenths of an eV. Spin–orbit coupling narrows r²SCAN's gap by 0.07 eV."], "on_the_method": {"caveats": ["The compact d levels of Cu converge very slowly with the basis in GW, so where they form a band edge, the gap rests on the DFT code's correction for that basis, and may be off by a few tenths of an eV.", "The numerical error is about ±0.34 eV, mostly from the basis. That error's share from the basis isn't measured for this crystal, but is taken as 40% of the correction, and at least 0.25 eV."], "uncertainty_of_the_calculation": {"band gap": "0.34 eV"}}}, "run_times": {"this_calculation": ["G₀W₀@HSE06 quasiparticle energies with their ground state, 2 runs (2 atoms, 100 bands, 100 eV screening cutoff): 26 s (5×5×5 k-mesh) and 2.2 min (7×7×7 k-mesh) on 4 vCPUs (Intel Xeon).", "G₀W₀@HSE06 quasiparticle energies without the basis correction, with their ground state (2 atoms, 7×7×7 k-mesh, 100 bands, 100 eV screening cutoff): 30 s on 4 vCPUs (Intel Xeon).", "G₀W₀@HSE06 quasiparticle energies with the basis correction, with their ground state (2 atoms, 7×7×7 k-mesh, 75 bands, 100 eV screening cutoff): 27 s on 4 vCPUs (Intel Xeon).", "r²SCAN single point with band energies (2 atoms, 8×8×8 k-mesh, bands at 28 k-points): 3 s on 4 vCPUs (Intel Xeon).", "r²SCAN+SOC single point with band energies (2 atoms, 7×7×7 k-mesh, with a search for the band edges over many further k-points): 5 s on 4 vCPUs (Intel Xeon).", "Together these used 15 vCPU-minutes."]}}